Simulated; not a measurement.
{"formula": "Sc2Co3Ru", "space_group": "P6_3/mmc", "property": "magnetocrystalline anisotropy and orbital moments", "method": {"name": "r²SCAN with spin–orbit coupling, in the projected form, by second variation, summed by tetrahedra, without the spins' canting", "program": "dft", "known_error": "On 20 ferromagnetic metals in our tests, given their measured structures and orders, it had the measured easy direction for 16 and the anisotropy constant within a factor of two for 10, but another order can reverse its sign. r²SCAN has no unique form for spins that can tilt. On 60 random magnets with small cells, in the DFT code but with smearing, older PAW data and coarser k-meshes, the spin–orbit part in its multicollinear form, which we trust less, differed from the projected form's by a median of 21%, and had the other sign for 6."}, "notes": ["The anisotropy is for 0 K, and includes the dipolar energy. We haven't tested the orbital moments against measurements.", "The remaining notes are on the crystal's structure and ground state.", "r²SCAN puts the magnetic metals Cr, Fe and Co too low in energy beside many of their compounds, so one that has been made can seem unstable, most of all where that element is among its competing phases.", "r²SCAN can give a metal moments that are too large, or that the real one lacks, and can choose the wrong order."], "caution": "Some of these results are doubtful; see the notes after them.", "structure": {"cell": {"a": 4.848, "c": 8.453}, "sites": [["Sc", "4f", "1/3", "2/3", 0.0654], ["Co", "6h", 0.8298, 0.6596, 0.25], ["Ru", "2a", 0, 0, 0]], "relaxed_in": "r²SCAN", "starting_structure": "a calculated one from the Open Quantum Materials Database"}, "values": {"anisotropy_constant_MJ_per_m3": -0.28, "anisotropy_energy_meV_per_magnetic_atom": -0.051, "easy_plane_at_right_angles_to": "c", "direction_is_clear_of_the_k_point_error": true, "field_that_turns_it_out_of_the_plane_T": 1.3, "spin_magnetisation_T": 0.57, "orbital_moments_μB": {"spins along c": {"Sc": -0.011, "Co": 0.095, "Ru": 0.052}, "spins along a": {"Sc": -0.012, "Co": 0.092, "Ru": 0.034}}}, "ground_state": {"method": "r²SCAN", "program": "dft", "energy_above_hull_meV_per_atom": 6, "magnetic_order": "ferromagnetic"}, "notes_on_the_results": {"notes": ["Spin–orbit coupling is added to the collinear state by second variation. In r²SCAN the spin moments within atomic spheres are Sc −0.30, Co 1.71, Ru 0.49 μB. The magnetic atoms are taken to be those of Co.", "The spins lie in the plane at right angles to c. Along c they cost 0.051 meV per magnetic atom more, so K = −0.285 MJ/m³, to within about 0.117 from the k-points and how they are summed.", "In meV per magnetic atom, the energy along a less that along c is made of +0.0123 from spin–orbit coupling in second variation with smearing, −0.0420 from removing the smearing and −0.0213 from the dipolar fields between the atoms (without a sample's shape). Half the change in each element's spin–orbit energy is Sc −0.0107, Co +0.0767, Ru −0.0556. That splits what two elements cause together equally between them, and would add up to the first part if second order were exact. The shares leave out what removing the smearing adds, so they are at best a rough guide to which element causes the anisotropy.", "Orbital moments are means over a site's atoms, projected on orthogonalised (Löwdin) atomic orbitals, in second variation, and positive where parallel to the atom's spin.", "As a magnet it has no easy axis, and so no magnetic hardness.", "The elements' parts nearly cancel, so second variation may be far off a self-consistent result.", "The dipolar part is summed over the spin density of the run without spin–orbit coupling. It leaves out each atom's field on itself, taking an atom to be all the points that lie nearest to it. With touching spheres as the atoms, it would be −0.0212 meV per magnetic atom, in place of −0.0213.", "In its projected form, r²SCAN sees the spin density only along the direction that is being tested, so a tilt of the spins away from that direction has no exchange field. Symmetry lets the spins cant when they lie along some of these directions. The projected form leaves out the energy of that canting, which can exceed the whole anisotropy, and reverse its sign.", "The finest k-mesh has 8,640 points. The directions' energies are summed on it by tetrahedra, which have no smearing but converge more slowly with the k-mesh. The density, the spin and orbital moments and the elements' shares have a Gaussian smearing of 0.1 eV. The PAW data and the cutoff, of 561 eV, are the defaults of the DFT code."]}, "run_times": {"this_property": ["r²SCAN single point (12 atoms, 320 k-points, spin-polarised): 31 s on 4 vCPUs (Intel Xeon).", "NumPy and SciPy, dipolar sum over the spin density: 9 s on 4 vCPUs (Intel Xeon).", "r²SCAN single point with force-theorem magnetic anisotropy, continued from the converged state, 2 runs (12 atoms, 320 k-points, spin-polarised): 4.0 min (2,560-point k-mesh for the non-self-consistent bands) and 9.6 min (8,640-point k-mesh for the non-self-consistent bands) on 4 vCPUs (Intel Xeon).", "Together these used 57 vCPU-minutes."]}}